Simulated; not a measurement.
{"formula": "AgCdInSe3", "space_group": "Cm", "property": "surface energy and band edges", "of": {"face": "(0 0 1)", "terminations": ["half a plane of Ag, with Se at 1.36 Å beneath it as cut", "half a plane of Ag, with Se at 0.53 Å beneath it as cut"]}, "method": {"name": "r²SCAN+rVV10 on a slab", "program": "dft"}, "notes": ["The cut leaves half of one plane on each side, and a face that ends in a whole plane can have very different values.", "The cut breaks 6.6 Ag–Se (2.61 to 2.66 Å) and 3.3 Cd–Se (2.68 Å) bonds per nm², for the two new faces together.", "The slab's two sides differ, so its energy and stress are their means, and any pair of numbers is in the order of the terminations.", "The slab is bare and stoichiometric. A learned potential (PET-OMat) chose its cut.", "The remaining notes are on the crystal's structure and ground state.", "r²SCAN+rVV10 puts Cu's and Ag's filled d levels too high, so such a compound's gap is typically 0.6 to 1.1 eV too narrow, and can close."], "caution": "Some of these results are doubtful; see the notes after them.", "values": {"mean_surface_energy_J_per_m2": null, "ionisation_energy_eV": null, "electron_affinity_eV": null}, "structure": {"cell": {"a": 14.222, "b": 4.262, "c": 6.125, "beta": 115.62}, "sites": [["Ag", "2a", 0, 0, 0], ["Cd", "2a", 0.3344, 0, 0.3319], ["In", "2a", 0.6626, 0, 0.6458], ["Se", "2a", 0.1652, 0, 0.9042], ["Se", "2a", 0.4988, 0, 0.2459], ["Se", "2a", 0.831, 0, 0.5826]], "relaxed_in": "r²SCAN+rVV10", "starting_structure": "a calculated one, made by putting other elements into a structure from the Materials Project or the Crystallography Open Database and relaxing it with the learned potential PET-OMat", "slab": {"atoms": 48, "thickness_A": 22.1, "surface_cell": {"a": 7.42, "b": 8.52, "gamma": 106.7}}}, "ground_state": {"method": "r²SCAN+rVV10", "program": "dft", "energy_above_hull_meV_per_atom": 14, "magnetic_order": "none"}, "notes_on_the_results": {"notes": ["As cut, the slab seems to have an electric field inside, from a polar cut or from charge that passes between its sides, and it wasn't relaxed. Another termination of this face needn't have one. Such a field tilts a slab's levels, and makes its energy depend on its thickness. So its figures are unreliable, and none is given as a value."], "on_the_method": {"known_error": "None applies, since it gives no value."}}, "run_times": {"this_property": ["The learned potential PET-OMat, first guess at the structure, which DFT may not use (6 atoms): 8 s on 4 vCPUs (AMD EPYC).", "The learned potential PET-OMat, screening and relaxations of candidate slabs, 5 runs (at most 128 atoms): from 29 s (1 face) to 3.1 min (15 faces) on 16 vCPUs, summing to 6.4 min.", "r²SCAN+rVV10 relaxation in a fixed cell, 2 runs (8 k-points, cell with vacuum, 5 steps): 32 s (30 atoms) and 82 s (48 atoms) on 16 vCPUs (AMD EPYC).", "r²SCAN+rVV10 single point, 27 runs: from 16 s (18 atoms, 35 k-points, cell with vacuum) to 4.8 min (72 atoms, 36 k-points, cell with vacuum) on 16 vCPUs, summing to 42 min.", "r²SCAN+rVV10 single point, 5 runs (6 atoms): from 22 s (196 k-points) to 38 s (210 k-points) on 4 vCPUs, summing to 2.5 min.", "r²SCAN+rVV10 single point with band energies (48 atoms, 15 k-points, bands at 17 k-points, cell with vacuum): 2.5 min on 16 vCPUs (AMD EPYC).", "r²SCAN+rVV10 single point with band energies (6 atoms, 135 k-points, bands at 1 k-point): 18 s on 4 vCPUs (AMD EPYC).", "HSE06 single point with band energies, 2 runs (6 atoms, 135 k-points): 25 s (bands at 1 k-point) and 30 s (bands at 5 k-points) on 16 vCPUs (AMD EPYC).", "HSE06 single point, 2 runs: 67 s (6 atoms, 135 k-points) and 16 min (30 atoms, 6 k-points, cell with vacuum) on 16 vCPUs (AMD EPYC).", "Together these used 19 vCPU-hours.", "These runs were for 8 cuts of its faces together."]}}